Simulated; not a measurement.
{"formula": "Ce2Sc3Si4", "space_group": "Pnma", "property": "magnetic ground state among collinear orders", "method": {"name": "r²SCAN", "program": "dft", "known_error": "On compounds of Ce, Yb and the actinides in our tests, it told rightly whether a magnet has a net moment or is an antiferromagnet in 29 of 41, and gave moments to 30 of 43 that have no magnetic order. Its competing phases and elements may have used any of our builds. Put on one zero, their energies agreed within 0.13 meV per atom in nine of ten, but about one magnetic run in fifty ended in another state."}, "notes": ["The moments are spins alone, and a site's is that within a sphere whose radius is about 0.4 of its atom's shortest bond.", "A label such as Sc1 counts that element's sites, in the structure's order.", "The polarisation is averaged over about 0.1 eV.", "r²SCAN leaves the 4f electron of trivalent Ce at the Fermi level, which can make an insulator a metal. A partly filled 4f shell has several states in r²SCAN, and a calculation can end in one that is up to 0.1 eV per atom above the lowest.", "r²SCAN can give a metal moments that are too large, or that the real one lacks, and can choose the wrong order.", "The moment on Ce is the spin alone, without the orbital moment, which opposes the spin and is usually larger."], "caution": "Some of these results are doubtful; see the notes after them.", "values": {"magnetic_order": "ferromagnetic", "kind_of_order_is_decided_in_this_method": true, "net_moment_μB_per_formula_unit": 3.21, "magnetisation_T": 0.19, "site_moments_μB": {"Ce": 0.95, "Sc1": 0.2, "Sc2": 0.12, "Si1": -0.03}, "spin_polarisation_at_fermi_level_percent": 56, "list_of_orders": [{"order": "parallel spins", "energy_meV_per_magnetic_atom": 0}, {"order": "spins opposed in none of the Sc1–Sc1 pairs at 5.23 Å, all at 7.47 Å, all of the Ce–Ce pairs at 3.77 Å and none at 3.80 Å", "energy_meV_per_magnetic_atom": 16.1}, {"order": "spins opposed in all of the Sc1–Sc1 pairs at 5.23 Å, half at 7.47 Å, half of the Ce–Ce pairs at 3.77 Å and none at 3.80 Å", "energy_meV_per_magnetic_atom": 17.7}]}, "structure": {"cell": {"a": 7.219, "b": 14.227, "c": 7.494}, "sites": [["Ce", "8d", 0.0126, 0.0968, 0.1717], ["Sc", "4c", 0.3419, 0.25, 0.0027], ["Sc", "8d", 0.1738, 0.1249, 0.6756], ["Si", "4c", 0.2149, 0.25, 0.38], ["Si", "4c", 0.469, 0.25, 0.622], ["Si", "8d", 0.1497, 0.5392, 0.4646]], "relaxed_in": "r²SCAN", "starting_structure": "a calculated one from the Materials Project"}, "ground_state": {"method": "r²SCAN", "program": "dft", "energy_above_hull_meV_per_atom": 0}, "notes_on_the_results": {"notes": ["By their coarse meshes of k-points, the list's energies can be several meV off.", "This is the lowest state found from 13 collinear starts. The list's distances and energies, per Ce, are from rougher runs with fewer k-points, on the structure relaxed from parallel spins. The list leaves out further states, from +21 up."]}}